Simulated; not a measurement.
{"material": "amorphous SiO₂/largely crystalline HfO₂ with an oxide layer of 75% Nb and 25% Ga", "family": "dipole layers between amorphous silica and largely crystalline hafnia", "design": {"dopant": "Ga", "codopant": "Nb", "share": 75}, "added_cations_1e14_per_cm2": {"Ga": 1.81, "Nb": 5.44}, "method": "Learned potentials made this structure. NEP89 quenched the two films, and PET-MAD relaxed them, and then, with every mass set to 25 u, melted the middle of the stack at 5000 K, held it at 3200 K for 4.5 ps, cooled it to 1400 K in 9 ps and then to 100 K, and relaxed it. r²SCAN at 500 eV (PAW, Γ point, dipole correction) then relaxed it for up to 12 steps, towards 0.12 eV/Å. Atoms tagged 0 stayed where the potentials put them, and those tagged 2 moved as one body. The undoped stacks' and crystalline oxides' values were calculated beforehand in the DFT code, with the same PAW files. A threshold shift is the vacuum step of a blank, which is the same stack with a layer of HfO₂, less this stack's.", "check_against_measurements": "This method missed its check: for six elements, differences between mean shifts were 0.32 V off, where 0.25 was allowed and predicting no change gives 0.44. That supports a large change's direction, and not its size. The other quantities are unchecked. No measured shift was compared for Ga. No measured shift was compared for Nb.", "limits": "There is no silicon channel, gate metal or fixed charge, and the layer was put at the interface by hand. The potentials have no explicit long-range electrostatics. PET-MAD's energies favour large dipoles more than r²SCAN's do, so it probably exaggerates differences between layers. The slab's free faces can set its gap. The melt's height is fixed by an assumed volume for each oxide, which the added thickness mostly repeats.", "note": "This is one small glass. Its step scatters from glass to glass by 0.6 to 1.2 V, depending on the layer, so only the mean of many is a prediction. A state's shares are as the DFT code divides it among the atoms, and another division would give other shares.", "zero_of_the_shifts": "The blank only adds HfO₂ to HfO₂, which should shift nothing, yet its vacuum step lies 0.26 ± 0.05 V from that of the stack with no layer, for an unknown cause. So the zero of these shifts is unsure by about that much, and those from the blank were mostly more negative than the measured ones. This layer's mean shift is negative from the blank and positive from the stack with no layer, so the calculation doesn't show which way it moves a threshold.", "threshold_shift_of_all_cells_V": {"mean": -0.053, "standard_error": 0.064, "cells": 125, "mean_from_the_stack_with_no_layer": 0.201}, "r2SCAN": {"vacuum_step_hafnia_less_silica_eV": -2.062, "slab_gap_eV": 2.921, "highest_filled_state_shares": {"O": 0.94, "Si": 0.0, "Hf": 0.05, "Nb": 0.0, "Ga": 0.0}, "lowest_empty_state_shares": {"O": 0.34, "Si": 0.0, "Hf": 0.04, "Nb": 0.61, "Ga": 0.01}, "threshold_shift_V": 0.543, "largest_force_left_eV_per_angstrom": 0.098, "dopants": {"Ga": {"effective_coordination_number": 3.86, "oxygen_bond_angstrom": 1.824, "share_of_its_oxygens_on_Si": 0.86, "share_of_its_oxygens_on_Hf": 0.0}, "Nb": {"effective_coordination_number": 4.6, "oxygen_bond_angstrom": 1.908, "share_of_its_oxygens_on_Si": 0.13, "share_of_its_oxygens_on_Hf": 0.65}}, "Si_O_Si_bridges": 42, "oxygens_on_one_Si": 12, "O_O_bonds": 0}, "structure_from_the_learned_potentials": {"cell_angstrom": [10.5, 10.5, 30.0], "elements": "O Si O Si O O O Si O O Si Si O O Si Si O Si O Si O O O O O O Si O O Si Si O Si O O O O O O O O O Si O Si Si Si Si O O O O O O O O Si Si O O O O Si Si O O Si O O O O Si O O Hf O Hf O O O O O O O Hf Hf O Hf O O O O O O O O O O O Hf O Hf O O O Hf Hf O Hf O Hf O O O O Hf O O O O O Hf Hf Hf O Hf O Hf O O O O O Hf Hf O Hf Hf Hf O Hf O Hf O O O Nb O O O O O Ga O O Ga O Nb O Nb Nb O O O O O O Nb O Nb", "tags": "10011010111001110001011000111001110010000001100101111000100010110011111012112111111111122212211122222221211122212221212122211111222121122221112211111111111111111111111111", "positions_angstrom": [[5.572, 0.545, 14.372], [8.084, 5.656, 6.818], [2.458, 1.23, 8.014], [1.222, 1.12, 12.182], [4.164, 6.216, 10.165], [4.621, 7.228, 5.723], [2.462, 2.89, 10.047], [8.967, 0.831, 7.402], [3.722, 7.73, 12.781], [5.788, 7.867, 14.701], [2.823, 3.314, 11.544], [7.81, 8.662, 7.019], [7.625, 8.585, 8.652], [8.362, 6.587, 10.878], [3.808, 7.494, 11.154], [6.362, 9.033, 9.779], [8.011, 5.58, 8.446], [2.859, 3.557, 5.985], [8.404, 7.239, 6.491], [9.719, 5.819, 13.976], [5.014, 1.647, 7.46], [8.672, 8.844, 13.328], [0.042, 2.268, 12.054], [6.356, 9.006, 6.387], [0.539, 3.223, 8.182], [4.599, 8.04, 8.186], [5.8, 3.146, 11.226], [9.757, 4.368, 10.44], [5.669, 6.192, 12.675], [5.016, 5.669, 6.137], [3.93, 6.607, 8.612], [5.063, 8.431, 10.642], [1.275, 7.407, 9.459], [1.63, 4.376, 11.876], [9.648, 1.973, 6.453], [4.716, 5.544, 7.714], [1.327, 0.543, 10.668], [10.43, 6.488, 9.17], [6.643, 5.344, 6.053], [5.637, 10.237, 8.976], [2.336, 6.854, 8.37], [2.965, 3.714, 7.596], [6.07, 1.26, 8.607], [5.942, 2.245, 12.546], [4.783, 6.942, 13.765], [10.417, 3.417, 6.663], [4.815, 8.59, 6.657], [8.383, 9.851, 12.082], [9.85, 0.458, 8.696], [9.682, 9.868, 11.131], [7.979, 0.71, 12.874], [2.598, 1.981, 12.484], [2.17, 7.547, 10.852], [3.967, 4.629, 5.39], [7.546, 1.38, 7.96], [0.984, 8.976, 9.262], [6.753, 1.429, 13.642], [3.644, 0.997, 6.872], [3.87, 9.921, 6.442], [9.304, 4.615, 6.433], [4.331, 3.816, 11.515], [1.226, 3.705, 5.681], [9.088, 5.723, 9.72], [0.057, 3.875, 11.766], [8.76, 9.914, 6.614], [3.258, 1.998, 5.625], [0.172, 10.219, 9.881], [3.906, 6.031, 14.759], [5.855, 2.224, 9.888], [9.842, 4.529, 13.052], [1.058, 10.448, 13.305], [2.073, 2.758, 8.548], [8.442, 0.312, 16.478], [3.229, 9.104, 22.788], [8.822, 3.571, 19.28], [10.464, 2.239, 19.208], [1.476, 7.99, 23.074], [1.403, 7.758, 20.942], [1.916, 2.634, 21.045], [2.935, 2.009, 18.918], [6.547, 6.947, 19.035], [8.781, 3.444, 17.169], [4.74, 2.502, 20.926], [3.928, 3.316, 15.488], [3.144, 0.806, 20.562], [3.2, 6.915, 20.433], [3.212, 7.385, 18.411], [10.227, 0.077, 24.177], [8.476, 4.174, 24.603], [4.974, 4.174, 24.61], [5.431, 6.01, 16.807], [8.478, 1.368, 24.552], [1.479, 9.428, 24.601], [5.059, 7.917, 20.964], [8.715, 5.243, 20.526], [1.898, 5.376, 20.202], [10.226, 9.104, 22.788], [8.475, 9.426, 24.603], [4.976, 6.617, 24.553], [3.228, 5.324, 24.179], [10.224, 1.327, 22.592], [3.229, 0.073, 24.18], [1.474, 6.618, 24.546], [8.582, 2.449, 21.019], [1.472, 1.37, 24.549], [9.981, 0.799, 20.547], [1.406, 1.212, 17.935], [2.356, 8.423, 15.703], [6.727, 0.075, 24.179], [3.229, 3.854, 22.788], [8.475, 2.739, 23.077], [9.898, 7.697, 18.611], [6.723, 3.855, 22.789], [3.228, 1.327, 22.597], [4.977, 9.425, 24.606], [0.886, 8.762, 14.381], [6.721, 6.578, 22.597], [6.772, 3.853, 19.759], [6.724, 9.106, 22.787], [2.772, 0.474, 16.429], [10.226, 6.576, 22.593], [8.475, 7.99, 23.077], [6.725, 5.323, 24.181], [6.807, 8.957, 20.248], [4.586, 5.315, 20.607], [10.248, 6.603, 20.294], [8.405, 7.784, 20.954], [6.616, 5.662, 20.59], [1.479, 4.176, 24.603], [3.228, 6.577, 22.595], [4.98, 1.368, 24.555], [7.702, 1.768, 18.711], [8.478, 6.615, 24.547], [4.372, 1.4, 15.688], [3.222, 3.836, 20.061], [10.228, 3.852, 22.788], [4.976, 7.987, 23.078], [1.478, 2.738, 23.075], [10.228, 5.324, 24.176], [5.02, 9.019, 17.093], [6.617, 1.675, 20.414], [7.438, 9.12, 18.313], [4.976, 2.737, 23.08], [6.725, 1.329, 22.595], [8.141, 6.218, 13.724], [9.789, 5.373, 15.533], [6.283, 7.571, 17.203], [10.329, 10.364, 18.445], [7.351, 2.358, 14.853], [6.988, 4.197, 11.157], [10.309, 5.009, 18.587], [1.318, 0.114, 20.793], [7.267, 5.734, 12.035], [8.086, 10.472, 20.64], [7.916, 7.757, 16.236], [7.587, 7.88, 14.377], [1.836, 5.283, 16.46], [7.63, 1.882, 16.727], [2.609, 10.004, 18.74], [0.195, 4.415, 16.852], [3.158, 8.907, 17.339], [7.178, 9.494, 11.093], [0.902, 2.689, 16.658], [0.273, 7.008, 13.735], [10.246, 9.004, 15.931], [5.372, 0.051, 20.217], [5.739, 1.633, 17.02], [3.72, 4.932, 16.375], [3.724, 4.363, 18.137], [9.26, 9.101, 17.537]]}, "structure_after_r2SCAN": {"cell_angstrom": [10.5, 10.5, 30.0], "elements": "O Si O Si O O O Si O O Si Si O O Si Si O Si O Si O O O O O O Si O O Si Si O Si O O O O O O O O O Si O Si Si Si Si O O O O O O O O Si Si O O O O Si Si O O Si O O O O Si O O Hf O Hf O O O O O O O Hf Hf O Hf O O O O O O O O O O O Hf O Hf O O O Hf Hf O Hf O Hf O O O O Hf O O O O O Hf Hf Hf O Hf O Hf O O O O O Hf Hf O Hf Hf Hf O Hf O Hf O O O Nb O O O O O Ga O O Ga O Nb O Nb Nb O O O O O O Nb O Nb", "tags": "10011010111001110001011000111001110010000001100101111000100010110011111012112111111111122212211122222221211122212221212122211111222121122221112211111111111111111111111111", "positions_angstrom": [[5.673, 0.507, 14.338], [8.084, 5.656, 6.818], [2.458, 1.23, 8.014], [1.25, 1.162, 12.143], [4.162, 6.226, 10.166], [4.621, 7.228, 5.723], [2.464, 2.909, 10.041], [8.967, 0.831, 7.402], [3.732, 7.786, 12.756], [5.826, 7.933, 14.642], [2.836, 3.357, 11.525], [7.81, 8.662, 7.019], [7.625, 8.585, 8.652], [8.362, 6.593, 10.86], [3.814, 7.519, 11.133], [6.376, 9.038, 9.772], [8.011, 5.58, 8.446], [2.859, 3.557, 5.985], [8.404, 7.239, 6.491], [9.749, 5.867, 13.895], [5.014, 1.647, 7.46], [8.715, 8.925, 13.31], [0.062, 2.293, 12.013], [6.356, 9.006, 6.387], [0.539, 3.223, 8.182], [4.599, 8.04, 8.186], [5.795, 3.149, 11.214], [9.753, 4.372, 10.415], [5.683, 6.248, 12.633], [5.016, 5.669, 6.137], [3.93, 6.607, 8.612], [5.084, 8.433, 10.633], [1.273, 7.409, 9.452], [1.636, 4.414, 11.85], [9.648, 1.973, 6.453], [4.716, 5.544, 7.714], [1.356, 0.565, 10.636], [10.43, 6.488, 9.17], [6.643, 5.344, 6.053], [5.637, 10.237, 8.976], [2.336, 6.854, 8.37], [2.965, 3.714, 7.596], [6.07, 1.26, 8.607], [5.872, 2.21, 12.515], [4.81, 7.012, 13.723], [10.417, 3.417, 6.663], [4.815, 8.59, 6.657], [8.414, 9.896, 12.042], [9.85, 0.458, 8.696], [9.717, 9.886, 11.112], [8.02, 0.787, 12.777], [2.616, 2.026, 12.466], [2.173, 7.559, 10.846], [3.967, 4.629, 5.39], [7.546, 1.38, 7.96], [0.984, 8.976, 9.262], [6.782, 1.448, 13.573], [3.644, 0.997, 6.872], [3.87, 9.921, 6.442], [9.304, 4.615, 6.433], [4.343, 3.86, 11.485], [1.226, 3.705, 5.681], [9.088, 5.729, 9.708], [0.068, 3.896, 11.732], [8.76, 9.914, 6.614], [3.258, 1.998, 5.625], [0.197, 10.234, 9.863], [3.947, 6.084, 14.709], [5.86, 2.24, 9.874], [9.85, 4.545, 13.019], [1.085, 10.498, 13.266], [2.073, 2.758, 8.548], [8.51, 0.359, 16.36], [3.276, 9.168, 22.663], [8.874, 3.64, 19.158], [10.514, 2.308, 19.084], [1.524, 8.054, 22.949], [1.459, 7.812, 20.818], [1.971, 2.698, 20.924], [2.952, 2.084, 18.793], [6.582, 7.014, 18.927], [8.828, 3.501, 17.04], [4.79, 2.574, 20.808], [4.022, 3.345, 15.384], [3.183, 0.876, 20.431], [3.26, 6.983, 20.307], [3.263, 7.418, 18.278], [10.275, 0.14, 24.052], [8.523, 4.238, 24.478], [5.022, 4.238, 24.485], [5.538, 6.03, 16.688], [8.526, 1.432, 24.426], [1.526, 9.492, 24.475], [5.093, 8.0, 20.84], [8.768, 5.311, 20.408], [1.965, 5.44, 20.063], [10.274, 9.168, 22.662], [8.523, 9.49, 24.477], [5.024, 6.681, 24.428], [3.276, 5.388, 24.054], [10.271, 1.391, 22.467], [3.276, 0.137, 24.054], [1.521, 6.682, 24.42], [8.635, 2.519, 20.896], [1.52, 1.434, 24.424], [10.025, 0.872, 20.415], [1.453, 1.266, 17.804], [2.428, 8.48, 15.563], [6.774, 0.138, 24.054], [3.277, 3.918, 22.663], [8.523, 2.802, 22.952], [9.941, 7.764, 18.516], [6.77, 3.919, 22.664], [3.276, 1.391, 22.472], [5.025, 9.489, 24.481], [0.932, 8.783, 14.269], [6.769, 6.642, 22.472], [6.824, 3.922, 19.631], [6.772, 9.17, 22.662], [2.845, 0.514, 16.33], [10.274, 6.64, 22.467], [8.523, 8.053, 22.951], [6.773, 5.387, 24.056], [6.855, 9.025, 20.132], [4.643, 5.39, 20.509], [10.326, 6.634, 20.157], [8.431, 7.848, 20.838], [6.672, 5.721, 20.475], [1.527, 4.24, 24.477], [3.276, 6.641, 22.47], [5.028, 1.432, 24.43], [7.771, 1.831, 18.595], [8.526, 6.679, 24.421], [4.453, 1.426, 15.592], [3.293, 3.902, 19.944], [10.275, 3.916, 22.662], [5.024, 8.051, 22.953], [1.526, 2.802, 22.95], [10.275, 5.388, 24.051], [5.064, 9.051, 16.998], [6.665, 1.745, 20.285], [7.49, 9.175, 18.201], [5.023, 2.801, 22.954], [6.773, 1.393, 22.47], [8.168, 6.265, 13.676], [9.871, 5.465, 15.46], [6.331, 7.613, 17.095], [10.38, 10.427, 18.327], [7.358, 2.421, 14.761], [7.015, 4.166, 11.209], [10.369, 5.065, 18.478], [1.362, 0.183, 20.659], [7.27, 5.741, 12.01], [8.13, 10.546, 20.515], [7.981, 7.801, 16.157], [7.62, 7.93, 14.308], [1.918, 5.275, 16.42], [7.684, 1.928, 16.621], [2.685, 10.059, 18.634], [0.25, 4.443, 16.746], [3.196, 8.95, 17.222], [7.2, 9.496, 11.085], [0.931, 2.709, 16.512], [0.302, 7.044, 13.602], [10.327, 9.017, 15.843], [5.424, 0.132, 20.092], [5.794, 1.671, 16.948], [3.802, 4.952, 16.285], [3.881, 4.393, 18.042], [9.306, 9.16, 17.425]]}, "run_times": ["melt and quench of 2 cells with the learned potential PET-MAD, 64 runs (170 atoms): 2,083 to 6,668 s each on 4 vCPUs (AMD EPYC, Intel Xeon).", "r²SCAN relaxation, 128 runs (170 atoms): 102 to 1,479 s each on 16 vCPUs (AMD EPYC, Intel Xeon).", "HSE06 single point, 4 runs (170 atoms): 487 to 857 s each on 16 vCPUs (AMD EPYC, Intel Xeon)."]}